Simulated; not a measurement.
{"formula": "BaSrInWO6", "space_group": "C2/c", "property": "relaxed structure and formation energy", "method": {"name": "r²SCAN+U (U = 3 eV on W)", "program": "dft", "known_error": "On oxides and halides with a U in our tests, it missed measured formation enthalpies by 0.03 eV per atom and volumes by 1% on average. Its competing phases and elements may have used any of our builds. Put on one zero, their energies agreed within 0.13 meV per atom in nine of ten, but about one magnetic run in fifty ended in another state."}, "notes": ["A learned potential took the relaxation's first steps, and DFT finished it. No distortion of lower symmetry was looked for, except any that an order of spins or orbitals brings, so the crystal may be unstable against one.", "The values with spin–orbit coupling rest on a further run, with no atom moved and the spins started along c. All the others leave it out.", "The hull is built from a list of measured and predicted phases of these elements, in the same method. Most of those were relaxed by a learned potential and then loosely by DFT, which in a few left the potential's cell as it was.", "The energies of the metals with a U, and of O₂, F₂ and Cl₂, each have a shift that is fitted to measured formation enthalpies.", "A label such as O1 counts that element's sites, in the structure's order.", "The formation energy isn't corrected for spin–orbit coupling.", "The gap in r²SCAN+U may be too narrow, but a U on Mo or W can also open a gap in a crystal that is really a metal.", "The magnetic orders were compared without spin–orbit coupling, which is strong on W, and can change which is lowest.", "r²SCAN+U can choose the wrong magnetic order, or give one to a crystal that really has none.", "A U can give moments to a compound with one d electron that really has none, as it does the metal SrVO₃, and VO₂, whose ions really pair."], "caution": "Some of these results are doubtful; see the notes after them.", "structure": {"cell": {"a": 8.242, "b": 8.125, "c": 8.25, "beta": 90.02}, "sites": [["Ba", "4e", 0, 0.5062, 0.25], ["Sr", "4e", 0, 0.0084, 0.25], ["In", "4c", 0.25, 0.25, 0], ["W", "4d", 0.25, 0.25, 0.5], ["O", "8f", 0.008, 0.2249, 0.5339], ["O", "8f", 0.2151, 0.2422, 0.2578], ["O", "8f", 0.2324, 0.4841, 0.4989]], "relaxed_in": "r²SCAN+U (U = 3 eV on W)", "before_relaxation": {"source": "a calculated one from the Alexandria database", "space_group": "P-1", "cell": {"a": 5.872, "b": 5.89, "c": 8.334, "alpha": 89.79, "beta": 89.88, "gamma": 89.68}, "sites": [["Ba", "2i", 0.0084, 0.502, 0.7513], ["Sr", "2i", 0.4838, 0.9997, 0.25], ["In", "1a", 0, 0, 0], ["In", "1h", 0.5, 0.5, 0.5], ["W", "1b", 0, 0, 0.5], ["W", "1e", 0.5, 0.5, 0], ["O", "2i", 0.0367, 0.9551, 0.2579], ["O", "2i", 0.2153, 0.2524, 0.4856], ["O", "2i", 0.2487, 0.2649, 0.0213], ["O", "2i", 0.2707, 0.7847, 0.5411], ["O", "2i", 0.2807, 0.7484, 0.9658], ["O", "2i", 0.4897, 0.5622, 0.2422]]}}, "values": {"formation_energy_eV_per_atom": -2.63, "energy_above_hull_meV_per_atom": 41, "band_gap_eV": 1.59, "gap_is_direct": false, "least_direct_gap_eV": 1.6, "density_g_per_cm3": 7.45, "volume_Å3_per_atom": 13.81, "magnetic_order": "antiferromagnetic", "kind_of_order_is_decided_in_this_method": true, "net_moment_μB_per_formula_unit": 0.0, "band_gap_with_spin_orbit_eV": 1.58, "dimensions_of_bonding": 3, "is_polar": false, "nearest_neighbours_Å": {"W–O": 1.91, "In–O": 2.15, "Sr–O": 2.6, "Ba–O": 2.78}, "neighbours": {"Ba": "12 O at 2.78 to 3.27 Å [BaO₁₂ cuboctahedron]", "Sr": "12 O (4 at 2.60 and 8 at 2.93 to 3.19 Å) [distorted SrO₁₂ cuboctahedron]", "In": "6 O (4 at 2.15 and 2 at 2.17 Å) [InO₆ octahedron]", "W": "6 O (2 at 1.91 and 4 at 2.02 Å) [WO₆ octahedron]", "O1": "1 W at 2.02 Å, 1 In at 2.15 Å (W–O–In 161°), 2 Sr at 2.60 and 2.93 Å and 2 Ba at 2.82 and 3.27 Å", "O2": "1 W at 2.02 Å, 1 In at 2.15 Å (W–O–In 164°), 2 Sr at 2.60 and 3.19 Å and 2 Ba at 2.78 and 3.03 Å", "O3": "1 W at 1.91 Å, 1 In at 2.17 Å (W–O–In 172°), 2 Ba at 2.81 and 2.82 Å and 2 Sr at 3.02 and 3.03 Å"}, "shortest_distances_of_other_pairs_Å": {"Sr–W": 3.51, "Sr–In": 3.52, "Ba–In": 3.52, "Ba–W": 3.53}, "lowest_mixture_of_other_formulas": [{"formula": "Ba3In2WO9", "space_group": "Immm", "share_of_atoms": 0.5, "formation_energy_eV_per_atom": -2.642, "structure_is_from": "the Materials Project"}, {"formula": "Sr7W4O19", "space_group": "C2/m", "share_of_atoms": 0.333, "formation_energy_eV_per_atom": -2.918, "structure_is_from": "the Materials Project"}, {"formula": "SrWO4", "space_group": "I4_1/a", "share_of_atoms": 0.133, "formation_energy_eV_per_atom": -2.828, "structure_is_from": "the Materials Project"}, {"formula": "In", "share_of_atoms": 0.033}], "energy_above_that_mixture_meV_per_atom": 41}, "notes_on_the_results": {"notes": ["The crystal's relaxation began in space group P-1 with 20 atoms in the primitive cell, and ended within 0.03 Å of the higher symmetry of space group C2/c.", "Through its 12 O, Ba shares faces with 2 Ba, 4 Sr, 4 In and 4 W, and corners with 4 Ba and 8 Sr. Through its 12 O, Sr shares faces with 4 Ba, 2 Sr, 4 In and 4 W, and corners with 8 Ba and 4 Sr. Through its 6 O, In shares faces with 4 Ba and 4 Sr, and corners with 6 W. Through its 6 O, W shares faces with 4 Ba and 4 Sr, and corners with 6 In.", "The formation energy is relative to bcc Ba, fcc Sr (ferromagnetic in r²SCAN, unlike the real metal; the moments lower that metal by about 8 meV per Sr atom), tetragonal In, W's fitted energy and O₂'s fitted energy.", "Another structure of this formula, one from the Materials Project in space group Cm, lies 4 meV per atom above the crystal, which counts as a tie, and has nearly the same volume.", "Occupations of the d shells' natural orbitals, out of 1 for each spin, with U = 3 eV on W: W, majority 0.98, 0.38, 0.35, 0.31 × 2 and minority 0.36, 0.35, 0.28 × 2, 0.23.", "The electrons with a U may settle in several states, and this is the lowest that a search found in this cell.", "The band gap is indirect, from the zone-boundary point k = (0, 0, 0.5) to Γ. The least direct gap lies at the zone-boundary point k = (0, 0, 0.5). Here k is in the reciprocal axes of the conventional cell."]}, "run_times": {"relaxation_and_ground_state": ["The learned potential PET-MAD, first guess at the structure, which DFT may not use (20 atoms): 25 s on 4 vCPUs (AMD EPYC).", "r²SCAN+U single point, 12 runs (spin-polarised): from 10 s (20 atoms, 36 k-points, light settings) to 37 s (20 atoms, 150 k-points) on 16 vCPUs (AMD EPYC), summing to 3.9 min.", "r²SCAN+U single point, 3 runs (20 atoms, light settings): from 17 s (36 k-points) to 24 s (24 k-points, spin-polarised) on 4 vCPUs, summing to 61 s.", "r²SCAN+U search for the lowest filling of the orbitals, 2 runs (20 atoms, 8 k-points, spin-polarised, light settings): 32 s to 5.3 min each on 4 vCPUs (AMD EPYC).", "r²SCAN+U relaxation, 5 runs (spin-polarised): from 36 s (20 atoms, 36 k-points, 9 steps) to 2.4 min (40 atoms, 90 k-points, 2 steps) on 16 vCPUs (AMD EPYC), summing to 6.4 min.", "r²SCAN+U single point with band energies, 3 runs (20 atoms, spin-polarised): from 13 s (24 k-points, bands at 14 k-points) to 49 s (150 k-points, bands at 131 k-points) on 16 vCPUs (AMD EPYC), summing to 1.7 min.", "r²SCAN+U+SOC single point with band energies (20 atoms, 24 k-points, bands at 14 k-points): 32 s on 16 vCPUs (AMD EPYC).", "Together these used 3.8 vCPU-hours."]}}